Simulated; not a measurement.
{"formula": "Ag2HgGeTe3S", "space_group": "Cm", "property": "point defect", "of": {"defect": "Te vacancy", "site": ["Te", "4b", 0.3771, 0.2689, 0.2792]}, "method": {"name": "r²SCAN+rVV10 supercell at one k-point, searched from several starting structures in PBEsol, corrected for its size, and set against HSE06's band edges", "program": "VASP 6.6.1, with our DFT code for the band edges and the permittivity, and pydefect 0.10.1 for the correction", "known_error": "Seven anion vacancies' levels were 0.6 eV from measured ones on average; formation energies were 0.5 eV off for Schottky and Frenkel pairs, nearly all in halides, and a like calculation of neutral oxygen vacancies was 0.8 eV off."}, "notes": ["Only the nearest neighbours are listed, so longer bonds may be left out.", "The remaining notes are on the crystal's structure and ground state.", "r²SCAN+rVV10 puts Cu's and Ag's filled d levels too high, so such a compound's gap is typically 0.6 to 1.1 eV too narrow, and can close."], "caution": "Some of these results are doubtful; see the notes after them.", "values": {"host_band_gap_eV": 0.75, "stable_charges": null, "transition_levels": [{"charges": "0/-2", "above_valence_band_eV": null, "below_conduction_band_eV": null}], "formation_energy_with_fermi_level_at_valence_band_top_eV": {"0": null, "-2": 2.27}, "formation_energy_with_fermi_level_in_mid_gap_eV": null, "growth_for_these_energies": {"favours_the_defect": "most", "chemical_potentials_from_elements_at_0_K_eV": {"Te": -0.12}, "in_equilibrium_with": ["the phases into which the crystal would decompose, in its place", "solid Hg₂GeTe₄ (structure by analogy)", "solid GeTe from Alexandria", "solid HgTe from the Materials Project"]}, "opposite_growth": {"chemical_potentials_from_elements_at_0_K_eV": {"Te": 0.0}, "in_equilibrium_with": ["the phases into which the crystal would decompose, in its place", "elemental Te"], "adds_to_formation_energy_eV": 0.12}}, "structure": {"cell": {"a": 8.753, "b": 8.765, "c": 7.413, "beta": 125.43}, "sites": [["Ag", "4b", 0, 0.217, 0], ["Hg", "2a", 0.4256, 0, 0.5103], ["Ge", "2a", 0.9636, 0, 0.5453], ["Te", "2a", 0.3332, 0, 0.8138], ["Te", "4b", 0.3771, 0.2689, 0.2792], ["S", "2a", 0.8436, 0, 0.7389]], "relaxed_in": "r²SCAN+rVV10", "starting_structure": "a calculated one from the Open Quantum Materials Database"}, "ground_state": {"method": "r²SCAN+rVV10", "program": "our DFT code", "energy_above_hull_meV_per_atom": 37, "magnetic_order": "none"}, "notes_on_the_results": {"notes": ["Charges from +2 to −2 were calculated, in a supercell of 48 atoms whose images lie 11.5 Å apart. There, at one mean-value k-point, away from Γ, VASP relaxed 15 defect structures with PBEsol, and then, with r²SCAN+rVV10, the best at each charge that the defect held. A relaxation stops, often at its first step in the second functional, once it is predicted to gain under 4 meV more in the first or 8 meV in the second, and that gain is counted. One that runs out of steps may have up to 50 meV left. The size correction (after Kumagai and Oba) uses a static permittivity taken as 12.2 to 16.4 by axis. In our DFT code's perturbation theory with r²SCAN a polar vibration is too near zero in frequency to fix the permittivity, and that vibration is taken as real and very soft. That functional gives this crystal a direct gap of only 0.36 eV, so the permittivity is a rough one, from a coarse k-mesh that avoids the points of high symmetry. Of two sites it is on the one that is lowest at a charge of +2, by 0.07 eV in PBEsol. Its other charges were started only there, and on another site its levels may differ.", "Aligned by the mean electrostatic potential, HSE06's valence-band top lies 0.29 eV below r²SCAN+rVV10's, and its conduction-band bottom 0.12 eV above r²SCAN+rVV10's, whose gap is 0.34 eV with the supercell's settings. These values leave out spin–orbit coupling, which narrows the ground state's gap by 0.10 eV. Unless it is said below, a deep level stays put while those edges move, so its depth changes by that edge's shift.", "It isn't known whether the defect can turn positive. It isn't clear whether one of its orbitals shifts with a band edge from r²SCAN to HSE06, which leaves its acceptor level (between 0.17 and 0.55 eV above the valence-band top) and its formation energy unsettled.", "At a charge of 0, one Hg atom nearby moves 1.9 Å towards the site, and then has 1 Ge at 2.71 Å, 2 Ag at 2.99 to 3.54 Å and 1 Te at 3.04 Å. At a charge of −2, one Hg atom nearby moves 2.2 Å towards the site, and then has 2 Ag at 2.90 Å and 1 Ge at 3.05 Å.", "At a charge of +2 it or the atoms near it can rearrange, but the best such structure that was found seems to miss being stable by 0.58 eV (which isn't settled) where it comes nearest: its nearest Ge (at first 2.61 Å away) moves about 0.1 Å inwards, its 2 nearest Ag (at first 2.73 to 2.84 Å away) move by 0.2 to 0.7 Å outwards, and its nearest Hg (at first 2.80 Å away) moves about 0.75 Å outwards.", "These energies put the crystal 37 meV per atom above its competing phases of other formulas, so it is taken as level with them, which narrows the chemical potentials' range or fixes them.", "The following capture's numbers are only for information, and aren't settled, since the energy of one of its two charges isn't. At a charge of −1 the defect can capture an electron from the conduction-band bottom, which frees 0.40 eV. The atoms then move, by 7.2 amu^½ Å in mass-weighted distance, and give 0.26 eV to phonons, so the emission peaks at 0.14 eV. Of that relaxation, 0.07 eV is the correction for the cell's size, mostly for the ions' polarisation beyond it. The motion and its forces are only those within the cell. By the forces that set off that motion, the phonons' mean energy is 16 meV, and so the Huang–Rhys factor is 17. That makes the band 0.15 eV wide at half its height in the cold, and 0.28 eV at 300 K. The two states' parabolas cross 0.02 eV up, which is the classical barrier to capture without light. Any error in HSE06's gap passes into these energies. This capture is at the level (−1/−2), 0.35 eV above the valence-band top and 0.40 eV below the conduction-band bottom. That isn't among the levels above, since the state at a charge of −1 seems to miss being stable by 0.20 eV (which isn't settled) where it comes nearest. In that state, with one unpaired electron and 50% of the atoms' spin on one Ge, two Te, one S and one Hg, one Hg atom nearby moves 2.3 Å, into the empty site, and then has 2 Ag at 2.90 to 3.01 Å and 1 Ge at 2.94 Å. Stiff modes rule the phonons' mean energy, so the Huang–Rhys factor is a lower bound. By these energies so much of what the capture frees goes to phonons that it would hardly give light, so its peak and width are only for information. In our tests in GaN, this method's emission peaks were 0.15 to 0.9 eV too low.", "This method gives each carrier all of its band edge's move from r²SCAN to HSE06, or none of it, though a carrier may really take a part. Carriers that several atoms near the defect share are given none, which may leave the calculated state too low at a charge of 0. Carriers in a wide orbital are given all of it, which raises the calculated state by 0.6 eV at a charge of +2 and 0.3 eV at −1, and may be too much. So the energy at a charge of +2, 0 or −1 turns on that, and isn't settled. That leaves the list of stable charges, the formation energy in mid-gap and the level (0/−2) unsettled.", "These numbers aren't settled, and are only for information. The charges that came out stable are 0 and −2. With the Fermi level at the valence-band top, the formation energy came out at 1.75 eV at a charge of +2, 1.17 eV at 0 and 1.92 eV at −1. Counted from the valence-band top, the runs put the level (0/−2) at 0.55 eV. In mid-gap the formation energy came out at 1.17 eV."]}, "run_times": {"this_property": ["Our DFT code, r²SCAN single point, 2 runs (8 atoms): 8 s (36 k-points) and 23 s (180 k-points) on 4 vCPUs (AMD EPYC).", "Our DFT code, r²SCAN single point with band energies (8 atoms, 100 k-points, bands at 171 k-points): 14 s on 16 vCPUs (AMD EPYC).", "Our DFT code, r²SCAN single point with band energies (8 atoms, 100 k-points, bands at 23 k-points): 23 s on 4 vCPUs (AMD EPYC).", "Our DFT code, HSE06 single point with band energies (8 atoms, 75 k-points, bands at 3 k-points): 2.3 min on 16 vCPUs (AMD EPYC).", "Our DFT code, HSE06 single point (8 atoms, 75 k-points): 2.1 min on 16 vCPUs (AMD EPYC).", "Our DFT code, r²SCAN single point with band energies (8 atoms, 75 k-points, bands at 4 k-points): 13 s on 4 vCPUs (AMD EPYC).", "Our DFT code, r²SCAN DFPT permittivity and Born charges with their ground state (8 atoms, 32 k-points): 2.4 min on 16 vCPUs (AMD EPYC).", "Our DFT code, r²SCAN DFPT Γ-point phonons with their ground state (8 atoms, 32 k-points): 11 min on 16 vCPUs (AMD EPYC).", "pydefect, finite-size charge corrections, 17 runs: 2 to 3 s each on 4 vCPUs (AMD EPYC), summing to 42 s.", "Its runs, timed or not, include those on the perfect crystal, and any on an element, but not those behind its hull of competing phases."]}}